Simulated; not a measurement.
{"formula": "Ba3Bi2TeO9", "space_group": "P-3c1", "property": "an insulator's quasiparticle gap, as photoemission measures it", "method": {"name": "G₀W₀, starting from the crystal as relaxed in r²SCAN", "program": "dft", "settings": {"start": "PBE"}, "as_run": ["G₀W₀ from PBE, by the DFT code, on the structure that r²SCAN relaxed in the DFT code, with the screening's full dependence on frequency and without spin–orbit coupling or phonons."], "by_quantity": ["band gap, least direct gap: G₀W₀ from PBE"], "in_general": "One step of many-body perturbation theory corrects a starting functional's band edges for screened exchange and correlation. Excitons, phonons and spin–orbit coupling, which usually lower absorption edges, are left out. Started from r²SCAN it averaged 0.1 eV above 24 simple solids' measured gaps, and started from HSE06 0.3, scattering by 0.2. From r²SCAN, shallow filled d levels left gaps too narrow, by 1.4 eV in CuCl and 0.5 in ZnO, probably partly because our basis is incomplete. The DFT code calculates the quasiparticle levels. Our own scripts extrapolate them in plane waves and k-points, interpolate the corrections onto the crystal's denser bands, and for heavy atoms may estimate spin–orbit coupling from its effect in r²SCAN.", "caveats": ["One step of GW depends on its start. From PBE it usually leaves gaps too narrow, most with shallow filled d levels, or where it more than doubles PBE's gap."]}, "notes": ["G₀W₀ from PBE, by the DFT code, on the structure that r²SCAN relaxed in the DFT code, with the screening's full dependence on frequency and without spin–orbit coupling or phonons."], "caution": "Some of these results are doubtful; see the notes after them.", "structure": {"cell": {"a": 6.212, "c": 14.819}, "sites": [["Ba", "2a", 0, 0, 0.25], ["Ba", "4d", "1/3", "2/3", 0.081], ["Bi", "4d", "1/3", "2/3", 0.3324], ["Te", "2b", 0, 0, 0], ["O", "6f", 0.4459, 0, 0.25], ["O", "12g", 0.0759, 0.2857, 0.9248]], "relaxed_in": "r²SCAN", "starting_structure": "a measured one from the Crystallography Open Database"}, "values": {"band_gap_by_G₀W₀_from_PBE_in_eV": 3.41, "least_direct_gap_by_G₀W₀_from_PBE_in_eV": 3.55, "excess_of_the_least_direct_gap_over_the_band_gap_by_G₀W₀_from_PBE_in_eV": 0.14}, "notes_on_the_results": {"notes": ["Band gap by G₀W₀: 3.41 eV, indirect, from a point near k = (0.01, 0.25, 0.11) to Γ. At their nearest, the two edges' k-points lie 0.30 Å⁻¹ apart. The least direct gap is 3.55 eV, at Γ. Here k is in the reciprocal axes of the conventional cell.", "In PBE, G₀W₀'s two edge states lie 2.25 eV apart. With bare exact exchange in place of PBE's exchange and correlation they would lie 9.2 eV apart, so screening takes back 5.8 eV. The quasiparticles' weights Z are 0.76 at the top and 0.81 at the bottom.", "Convergence: 9 k-points, with the screening and the empty bands cut off at 100 eV, give an unconverged 2.95 eV. Extrapolating the mesh, from 4 and 9 points, changes that by −0.02 eV. Extrapolating the basis, by runs with harder PAW files and cutoffs of up to 260 eV on a coarser mesh, and by a remainder that is fitted to higher cutoffs in small cells, changes it by +0.47 eV. An edge lies between the mesh's points, where the correction is interpolated. The numerical error is about ±0.09 eV, mostly from the basis.", "Spin–orbit coupling narrows r²SCAN's gap by 0.84 eV."], "on_the_method": {"caveats": ["An edge lies between the mesh's points, where the correction is interpolated. The numerical error is about ±0.09 eV, mostly from the basis."], "uncertainty_of_the_calculation": {"band gap": "0.09 eV"}}}, "run_times": {"this_calculation": ["G₀W₀@PBE quasiparticle energies with their ground state (30 atoms, 4 k-points, 1,255 bands, 100 eV screening cutoff): 3.0 min on 4 vCPUs (Intel Xeon).", "G₀W₀@PBE quasiparticle energies with their ground state, 3 runs (30 atoms): from 2.9 min (4 k-points, 1,356 bands, 105 eV screening cutoff) to 9.3 min (4 k-points, 2,529 bands, 165 eV screening cutoff) on 16 vCPUs, summing to 16 min.", "G₀W₀@PBE quasiparticle energies with their ground state (30 atoms, 4 k-points, 4,860 bands, 260 eV screening cutoff): 15 min on 60 vCPUs (AMD EPYC).", "r²SCAN single point with band energies, 2 runs (30 atoms, 36 k-points, bands at 2 k-points): 11 to 15 s each on 4 vCPUs (Intel Xeon).", "r²SCAN+SOC single point with band energies (30 atoms, 36 k-points, with a search for the band edges over many further k-points): 32 s on 16 vCPUs (AMD EPYC).", "Together these used 20 vCPU-hours."]}}